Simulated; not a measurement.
{"formula": "AgGaAl4S8", "space_group": "P-42m", "property": "elastic stiffness", "method": {"name": "r²SCAN, from the stresses under strains of about 1% with the atoms relaxed, at 0 K", "program": "dft", "known_error": "In our tests of r²SCAN on semiconductors and insulators without moments, the bulk modulus was typically 6% from the measured one (167 crystals), and the shear modulus 4%, mostly too high (57)."}, "notes": ["The constants are the independent ones, in Voigt's notation, with x along a and y in the plane of a and b.", "The first three moduli are a polycrystal's, as Hill's means of Reuss's and Voigt's bounds, and they give the sound speeds and the Debye temperature. The hydrostatic bulk modulus is a single crystal's, in the limit of zero pressure. The minimum conductivity is Cahill's estimate of what vibrations alone would carry in the same solid fully disordered, at high temperature, and isn't the crystal's.", "An elastically stable crystal can still have unstable vibrations.", "The remaining notes are on the crystal's structure and ground state.", "r²SCAN puts Cu's and Ag's filled d levels too high, so such a compound's gap is typically 0.6 to 1.1 eV too narrow, and can close."], "structure": {"cell": {"a": 5.198, "c": 11.251}, "sites": [["Ag", "1a", 0, 0, 0], ["Ga", "1b", 0.5, 0.5, 0.5], ["Al", "4m", 0, 0.5, 0.2605], ["S", "4n", 0.2408, 0.2408, 0.3871], ["S", "4n", 0.2595, 0.2595, 0.8501]], "relaxed_in": "r²SCAN", "starting_structure": "a calculated one, made by putting other elements into a structure from the Materials Project or the Crystallography Open Database and relaxing it with the learned potential PET-OMat"}, "values": {"bulk_modulus_GPa": 44.1, "shear_modulus_GPa": 22.3, "young_modulus_GPa": 57.2, "poisson_ratio": 0.28, "elastically_stable": true, "elastic_constants_GPa": {"C11": 73.6, "C12": 46.9, "C13": 28.2, "C33": 54.9, "C44": 19.4, "C66": 51.5}, "density_g_per_cm3": 2.96, "hydrostatic_bulk_modulus_GPa": 42.8, "bulk_modulus_bounds_GPa": [42.8, 45.4], "shear_modulus_bounds_GPa": [19.9, 24.6], "universal_anisotropy_index": 1.3, "bulk_over_shear_modulus": 1.98, "young_moduli_along_x_y_z_GPa": [41.3, 41.3, 41.7], "linear_compressibilities_along_x_y_z_per_TPa": [5.31, 5.31, 12.8], "longitudinal_sound_speed_km_per_s": 4.99, "transverse_sound_speed_km_per_s": 2.74, "mean_sound_speed_km_per_s": 3.06, "debye_temperature_K": 326, "minimum_lattice_thermal_conductivity_W_per_m_K": 0.75}, "ground_state": {"method": "r²SCAN", "program": "dft", "energy_above_hull_meV_per_atom": 16, "magnetic_order": "none"}, "run_times": {"this_property": ["r²SCAN relaxation in a fixed cell for the elastic constants, 4 runs (14 atoms, 64 k-points, 5 steps): 14 to 30 s each on 16 vCPUs (AMD EPYC), summing to 87 s.", "r²SCAN relaxation in a fixed cell for the elastic constants (14 atoms, 64 k-points, 1 step): 20 s on 4 vCPUs (AMD EPYC).", "Together these used 25 vCPU-minutes."]}}